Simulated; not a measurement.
{"formula": "BaAu2SnS4", "space_group": "C222_1", "property": "point defect", "of": {"defect": "S vacancy", "site": ["S", "8c", 0.2137, 0.4885, 0.3202]}, "method": {"name": "r²SCAN+rVV10 supercell at one k-point, searched from several starting structures in PBEsol, corrected for its size, and set against HSE06's band edges", "program": "VASP 6.6.1, with our DFT code for the band edges and the permittivity, and pydefect 0.10.1 for the correction", "known_error": "Seven anion vacancies' levels were 0.6 eV from measured ones on average; formation energies were 0.5 eV off for Schottky and Frenkel pairs, nearly all in halides, and a like calculation of neutral oxygen vacancies was 0.8 eV off."}, "caution": "Some of these results are doubtful; see the notes after them.", "values": {"host_band_gap_eV": 1.48, "stable_charges": [0], "further_charges_may_be_stable": true, "transition_levels": [], "formation_energy_with_fermi_level_at_valence_band_top_eV": {"+1": 1.76, "0": 1.36}, "formation_energy_with_fermi_level_in_mid_gap_eV": 1.36, "growth_for_these_energies": {"favours_the_defect": "most", "chemical_potentials_from_elements_at_0_K_eV": {"S": -0.26}, "in_equilibrium_with": ["elemental Au", "solid BaSnS₃ from the Materials Project"]}, "opposite_growth": {"chemical_potentials_from_elements_at_0_K_eV": {"S": -0.09}, "in_equilibrium_with": ["solid AuS from our own calculations", "solid BaSnS₃ from the Materials Project"], "adds_to_formation_energy_eV": 0.17}}, "structure": {"cell": {"a": 6.709, "b": 10.991, "c": 10.955}, "sites": [["Ba", "4b", 0, 0.2201, 0.25], ["Au", "8c", 0.003, 0.0932, 0.5971], ["Sn", "4a", 0.499, 0, 0], ["S", "8c", 0.2152, 0.3222, 0.0055], ["S", "8c", 0.2137, 0.4885, 0.3202]], "relaxed_in": "r²SCAN+rVV10", "starting_structure": "a calculated one from the Open Quantum Materials Database"}, "ground_state": {"method": "r²SCAN+rVV10", "program": "our DFT code", "energy_above_hull_meV_per_atom": 0, "magnetic_order": "none"}, "notes_on_the_results": {"notes": ["Charges from +2 to 0 were calculated, in a supercell of 48 atoms whose images lie 11.0 Å apart. There, at one mean-value k-point, away from Γ, VASP relaxed eight defect structures with PBEsol, and then, with r²SCAN+rVV10, the best at each charge that the defect held. A relaxation stops, often at its first step in the second functional, once it is predicted to gain under 4 meV more in the first or 8 meV in the second, and that gain is counted. One that runs out of steps may have up to 50 meV left. The size correction (after Kumagai and Oba) uses a static permittivity of 9.9 to 13.0 by axis. Of two sites it is on the one that is lowest at a charge of +2, by 0.04 eV in PBEsol. Its other charges were started only there, and on another site its levels may differ.", "Aligned by the mean electrostatic potential, HSE06's valence-band top lies 0.28 eV below r²SCAN+rVV10's, and its conduction-band bottom 0.22 eV above r²SCAN+rVV10's, whose gap is 0.98 eV with the supercell's settings. These values leave out spin–orbit coupling, which narrows the ground state's gap by 0.08 eV. Unless it is said below, a deep level stays put while those edges move, so its depth changes by that edge's shift.", "The defect seems to be neutral at every Fermi level, with no level in the gap. No positive state was found to be stable in the gap (though the crossing (+1/0) lies only 0.40 eV inside the valence band).", "At a charge of 0, its nearest Au (at first 2.32 Å away) moves about 0.65 Å inwards, and its nearest Sn (at first 2.44 Å away) moves about 0.4 Å inwards.", "No run was made at a negative charge, since the search stops where PBEsol shows no level of the defect's own for more electrons, so such a state isn't ruled out.", "A separate search, for the crystal's doping limits, found this defect lower, with a formation energy at the valence-band top of 2.69 eV at a charge of −1 and 3.87 eV at −2, though perhaps on another site. So a stable charge or a level may be missing or wrong here.", "With the Fermi level at the valence-band top, the formation energy is 2.44 eV at a charge of +2. By these runs that charge is never stable, and in a larger cell the defect may not keep it.", "At a charge of +1, where it isn't stable, the last carriers may be the band's own, which only so small a cell holds near the defect.", "The remaining notes are on the crystal's structure and ground state.", "At its size, the gap in r²SCAN+rVV10 is typically 20 to 40% too narrow, by our tests, and can be under half the real one."]}, "run_times": {"this_property": ["Our DFT code, r²SCAN single point, 2 runs (16 atoms): 16 s (32 k-points) and 35 s (108 k-points) on 4 vCPUs (AMD EPYC).", "Our DFT code, r²SCAN single point with band energies (16 atoms, 32 k-points, bands at 54 k-points): 18 s on 16 vCPUs (AMD EPYC).", "Our DFT code, r²SCAN single point with band energies, 2 runs (16 atoms): 30 s (63 k-points, bands at 4 k-points) and 47 s (32 k-points, bands at 8 k-points) on 4 vCPUs.", "Our DFT code, HSE06 single point with band energies (16 atoms, 63 k-points, bands at 1 k-point): 1.9 min on 32 vCPUs (AMD EPYC).", "Our DFT code, r²SCAN DFPT Γ-point phonons, permittivity and Born charges with their ground state (16 atoms, 75 k-points, further k-points of its own for the field's response): 2.8 min on 16 vCPUs (AMD EPYC).", "pydefect, finite-size charge corrections, 8 runs: 2 to 3 s each on 4 vCPUs (AMD EPYC), summing to 23 s.", "Its runs, timed or not, include those on the perfect crystal, and any on an element, but not those behind its hull of competing phases."]}}